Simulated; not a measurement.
{"formula": "KCoAu3(CN)6", "space_group": "P312", "property": "Bader charges", "method": {"name": "r²SCAN, with Bader's analysis of the density", "program": "our DFT code", "known_error": "In our tests on over 100 crystals, our DFT code's and VASP's mean charges of an element differed by 0.01 e in the median, and by about 0.3 e at most, in perchlorates, where our DFT code's match a calculation with all the electrons."}, "notes": ["A Bader charge is not an oxidation state: in a salt it's usually smaller, and in an alloy it also counts how the atoms share the space.", "Our own script averages the atoms' charges, and gives any maximum of the density on a bond between two like atoms of a non-metal or metalloid to those atoms.", "The values leave out spin–orbit coupling.", "The remaining notes are on the crystal's structure and ground state.", "r²SCAN can choose the wrong magnetic order, or give one to a crystal that really has none.", "r²SCAN puts the magnetic metals Cr, Fe and Co too low in energy beside many of their compounds, so this crystal's energy above the hull may be too high."], "caution": "The crystal's structure or ground state is in some doubt; see the notes after the results.", "values": {"mean_charges_e": {"K": 0.88, "Co": 1.49, "Au": 0.34, "C": 0.89, "N": -1.45}, "mean_basin_volumes_Å3": {"K": 20.7, "Co": 9.0, "Au": 26.5, "C": 11.8, "N": 19.4}}, "structure": {"cell": {"a": 6.822, "c": 7.734}, "sites": [["K", "1a", 0, 0, 0], ["Co", "1c", "1/3", "2/3", 0], ["Au", "3k", 0.8288, 0.1712, 0.5], ["C", "6l", 0.3401, 0.0128, 0.7147], ["N", "6l", 0.0855, 0.4203, 0.8388]], "relaxed_in": "r²SCAN", "starting_structure": "a measured one from the Crystallography Open Database"}, "ground_state": {"method": "r²SCAN", "program": "our DFT code", "energy_above_hull_meV_per_atom": 235, "magnetic_order": "ferromagnetic", "kind_of_order_is_decided_in_this_method": false}, "notes_on_the_results": {"notes": ["The basins leave out 5% of the cell, where the density is under 0.001 electrons per bohr³.", "The remaining notes are on the crystal's structure and ground state.", "The magnetic order is undecided, since the lowest states are too close to rank with confidence.", "Without a U, the gap in r²SCAN of a compound with moments on an open d shell can be several times too narrow."]}, "run_times": {"this_property": ["Our DFT code, r²SCAN single point with Bader charges (17 atoms, 150 k-points, spin-polarised): 31 s on 16 vCPUs (AMD EPYC)."]}}